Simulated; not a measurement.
{"formula": "In4Sn3O12", "space_group": "P1", "property": "point defect", "of": {"defect": "interstitial H"}, "method": {"name": "r²SCAN supercell at one k-point, searched from several starting structures in PBEsol, corrected for its size, and set against HSE06's band edges", "program": "VASP 6.6.1, with our DFT code for the band edges and the permittivity, and pydefect 0.10.1 for the correction", "known_error": "Hydrogen's levels were 0.07 eV from measured ones on average in eight semiconductors; formation energies were 0.5 eV off for Schottky and Frenkel pairs, nearly all in halides, and a like calculation of neutral oxygen vacancies was 0.8 eV off."}, "notes": ["Charges from +1 to −1 were calculated, in a supercell of 76 atoms whose images lie 9.5 Å apart. There, at one mean-value k-point, away from Γ, VASP relaxed eleven defect structures with PBEsol, and then, with r²SCAN, the best at each charge that the defect held. A relaxation stops, often at its first step in the second functional, once it is predicted to gain under 4 meV more in the first or 8 meV in the second, and that gain is counted. One that runs out of steps may have up to 50 meV left. The size correction (after Kumagai and Oba) uses a static permittivity of 15.9 to 19.7 by axis.", "Only its likeliest places were calculated, so a lower one may have been missed. Only the nearest neighbours are listed, so longer bonds may be left out. HSE06 often makes so wide a gap too narrow, by a few tenths of an eV or, in the widest, by over 2 eV, so levels may lie further from one edge or both than is given, and one just inside the true gap may be missed. The edges' error also passes into the formation energies of charged states, and of those with a shallow or localised carrier.", "The remaining notes are on the crystal's structure and ground state.", "The gap of an oxide of Zn, Cd, In or tetravalent Sn in r²SCAN is often half the real one."], "caution": "Some of these results are doubtful; see the notes after them.", "structure": {"cell": {"a": 6.184, "b": 6.242, "c": 6.273, "alpha": 99.47, "beta": 99.46, "gamma": 99.46}, "sites": [["In", "1a", 0, 0, 0], ["In", "1a", 0.0924, 0.5525, 0.2547], ["In", "1a", 0.5343, 0.2897, 0.18], ["In", "1a", 0.7058, 0.8153, 0.4666], ["Sn", "1a", 0.2558, 0.0831, 0.5444], ["Sn", "1a", 0.3968, 0.6902, 0.8627], ["Sn", "1a", 0.7922, 0.3746, 0.7243], ["O", "1a", 0.0781, 0.5859, 0.9063], ["O", "1a", 0.2159, 0.2647, 0.294], ["O", "1a", 0.3022, 0.7595, 0.5544], ["O", "1a", 0.3403, 0.0032, 0.9568], ["O", "1a", 0.4521, 0.373, 0.7511], ["O", "1a", 0.478, 0.6252, 0.1739], ["O", "1a", 0.574, 0.105, 0.4609], ["O", "1a", 0.7147, 0.7684, 0.8058], ["O", "1a", 0.8106, 0.2736, 0.0248], ["O", "1a", 0.8144, 0.4975, 0.4479], ["O", "1a", 0.9856, 0.1179, 0.6822], ["O", "1a", 0.9841, 0.8667, 0.2874]], "relaxed_in": "r²SCAN", "starting_structure": "a calculated one from the Materials Project"}, "values": {"host_band_gap_eV": 2.75, "stable_charges": [1, 0], "transition_levels": [{"charges": "+1/0", "above_valence_band_eV": 2.74, "below_conduction_band_eV": 0.01, "kind": "shallow donor"}], "formation_energy_with_fermi_level_at_valence_band_top_eV": {"+1": -2.04, "0": 0.69}, "formation_energy_with_fermi_level_in_mid_gap_eV": -0.67, "growth_for_these_energies": {"favours_the_defect": "most", "chemical_potentials_from_elements_at_0_K_eV": {"H": -0.71}, "in_equilibrium_with": ["H₂ gas at 1000 K and 1 bar"]}}, "ground_state": {"method": "r²SCAN", "program": "our DFT code", "energy_above_hull_meV_per_atom": 40, "magnetic_order": "none"}, "notes_on_the_results": {"notes": ["Aligned by the mean electrostatic potential, HSE06's valence-band top lies 0.78 eV below r²SCAN's, and its conduction-band bottom 0.17 eV above r²SCAN's, whose gap is 1.80 eV with the supercell's settings. These values leave out spin–orbit coupling, which hardly changes the ground state's gap. Unless it is said below, a deep level stays put while those edges move, so its depth changes by that edge's shift.", "The level (+1/0) is shallow: no deeper state of its electron was found by a search that began in PBEsol, and a hydrogen-like model with a calculated band mass of 0.2 free-electron masses binds it by under 0.01 eV.", "At a charge of +1, it has 1 O at 0.98 Å.", "With the Fermi level at the valence-band top, the formation energy is 5.70 eV at a charge of −1. By these runs that charge is never stable, and in a larger cell the defect may not keep it.", "H₂ is taken as no richer than at 1000 K and 1 bar, and all else is at 0 K. Steam and hydrogen's other gaseous compounds are counted only as solids at 0 K, so in a crystal that hydrogen reduces easily the true formation energy is higher. With the Fermi level less than 2.04 eV above the valence-band top its energy is below zero, so it would form until it had pushed the Fermi level back.", "Another form of this crystal is 1 meV per atom lower, so this one may be unstable to a distortion that this supercell can't hold."]}, "run_times": {"this_property": ["Our DFT code, r²SCAN single point (19 atoms, 48 k-points): 17 s on 4 vCPUs (AMD EPYC).", "Our DFT code, HSE06 single point with band energies (19 atoms, 48 k-points, bands at 1 k-point): 2.6 min on 16 vCPUs (AMD EPYC).", "Our DFT code, r²SCAN single point with band energies (19 atoms, 100 k-points, bands at 4 k-points): 13 s on 16 vCPUs (AMD EPYC).", "Our DFT code, r²SCAN DFPT Γ-point phonons, permittivity and Born charges with their ground state (19 atoms, 75 k-points, further k-points of its own for the field's response): 5.1 min on 16 vCPUs (AMD EPYC).", "pydefect, finite-size charge corrections, 11 runs: 2 s each on 4 vCPUs, summing to 22 s.", "Its runs, timed or not, include those on the perfect crystal, and any on an element, but not those behind its hull of competing phases."]}}